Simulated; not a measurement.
{"formula": "TbScO3", "space_group": "Pnma", "property": "band gap under pressure", "method": {"name": "r²SCAN, from cells of slightly less and more volume with the shape and atoms relaxed, at 0 K", "program": "our DFT code", "known_error": "In our tests of r²SCAN on nine mostly stiff crystals without moments, the gap's dE/d ln V was on average 1.0 eV from the measured one and its dE/dP 7 meV per GPa, though a soft crystal's error per GPa can be many times that; none of those tests used our PAW files with 4f in the core."}, "notes": ["With 4f held in the core, the band edges are those of the other electrons, and the real crystal may have a 4f level between them.", "The remaining notes are on the crystal's structure and ground state.", "Tb is calculated as trivalent, with its 4f electrons held in the core, so their moment and levels are left out. Its PAW file is pslibrary's, regenerated with an added f projector that was set by agreement with VASP.", "Tb's filled 4f level can really lie above the anions' bands, and narrow the gap greatly.", "The gap in r²SCAN is usually too narrow, unless a real 4f level lies inside it."], "caution": "The crystal's structure or ground state is in some doubt; see the notes after the results.", "structure": {"cell": {"a": 5.726, "b": 7.915, "c": 5.434}, "sites": [["Tb", "4c", 0.063, 0.25, 0.4802], ["Sc", "4a", 0, 0, 0], ["O", "4c", 0.4464, 0.25, 0.627], ["O", "8d", 0.1945, 0.5664, 0.6919]], "relaxed_in": "r²SCAN", "starting_structure": "a measured one from the Crystallography Open Database"}, "values": {"gap_slope_with_pressure_meV_per_GPa": 9.7, "gap_slope_with_log_volume_eV": -1.72, "least_direct_gap_slope_with_log_volume_eV": -1.72, "hydrostatic_bulk_modulus_GPa": 178}, "ground_state": {"method": "r²SCAN", "program": "our DFT code", "energy_above_hull_meV_per_atom": 4, "band_gap_eV": 5.07, "magnetic_order_without_4f_moments": "none"}, "notes_on_the_results": {"notes": ["With 2% less and more volume (steps of 0.02 in ln V), and the shape and atoms relaxed, the pressure changes by +3.73 and −3.41 GPa, which is a bulk modulus of 178 GPa. Each 1% of volume changes a by 0.23%, b by 0.46% and c by 0.31%.", "The r²SCAN gap changes by +33 meV when squeezed and by −36 meV when stretched, so dE/d ln V is −1.72 eV and dE/dP is 9.7 meV per GPa.", "The gap stays direct, so the least direct gap has nearly the same slope.", "The remaining notes are on the crystal's structure and ground state.", "Only estimates put some other structures of this formula higher, so one may still be lower. They rest partly on a stored DFT result in VASP's r²SCAN, shifted by a fit to the scale of our DFT code's r²SCAN, and partly on a structure that a learned potential relaxed, and DFT didn't."]}, "run_times": {"this_property": ["Our DFT code, r²SCAN relaxation in a fixed cell, 8 runs (20 atoms, 150 k-points): from 11 s (2 steps) to 19 s (5 steps) on 16 vCPUs (AMD EPYC), summing to 1.9 min.", "Our DFT code, r²SCAN single point with band energies, 3 runs (20 atoms, 36 k-points): from 7 s to 8 s (both of those: bands at 44 k-points) on 16 vCPUs (AMD EPYC), summing to 23 s.", "Together these used 37 vCPU-minutes."]}}